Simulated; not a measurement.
{"formula": "Cs4AuSb", "space_group": "C2/c", "property": "Mössbauer parameters", "of": {"nucleus": "197Au"}, "method": {"name": "r²SCAN", "program": "dft", "known_error": "Those of linear gold(I) were 11 to 38% too small, and those of square-planar gold(III) up to 1.9 mm/s off, most of all where the measured one is near zero."}, "notes": ["Spin–orbit coupling is left out, which can move the gradients at and beside Au and Sb. In our tests it moved some heavy elements' by next to nothing, and Bi's in Bi₂Se₃ by over half.", "The line was fitted to shifts from −1.47 to +2.45 mm/s, so one outside that range may be further off.", "The remaining notes are on the crystal's structure and ground state.", "In an intermetallic compound, boride, carbide or silicide of a transition metal, the gap in r²SCAN can be too wide as well as too narrow."], "caution": "The crystal's structure or ground state is in some doubt; see the notes after the results.", "values": {"sites": {"Au": {"isomer_shift_mm_per_s": null, "quadrupole_splitting_mm_per_s": -1.65, "Vzz_1e21_V_per_m2": -15.5, "asymmetry": 0.06, "Vzz_axis": "along c (towards a neighbouring Au)"}}}, "structure": {"cell": {"a": 10.834, "b": 16.862, "c": 7.016, "beta": 110.03}, "sites": [["Cs", "8f", 0.1244, 0.1734, 0.078], ["Cs", "8f", 0.19, 0.4345, 0.3402], ["Au", "4e", 0, -0.0037, 0.25], ["Sb", "4e", 0, 0.6393, 0.25]], "relaxed_in": "r²SCAN", "starting_structure": "a calculated one from the Alexandria database"}, "ground_state": {"method": "r²SCAN", "program": "dft", "energy_above_hull_meV_per_atom": 33, "magnetic_order": "none"}, "notes_on_the_results": {"notes": ["The parameters are for atoms at rest. Velocities are for the γ ray of 77.3 keV. The splitting has the sign of eQVzz, for the ground level's tabulated quadrupole moment Q of +547 mb (Stone, IAEA, INDC(NDS)-0833, 2021).", "At Au the isomer shift comes out as +8.07 mm/s.", "By Löwdin's projections in the DFT code, Au's d orbitals hold 9.81 electrons, and dxy + dx²−y² − (dxz + dyz)/2 − dz² is −0.02, with z along the axis of Vzz. These counts move charge from anions to cations, so they compare only between sites with like neighbours, and to about 0.03 electron. A positive imbalance makes Vzz more positive, but uneven p orbitals, which aren't counted, often outweigh it.", "The isomer shift is against a source in Pt, from the density at the nucleus by a straight line that is fitted to the measured shifts of 12 sites. It misses those by nearly a fifth of their range, so the shift isn't given as a value.", "The remaining notes are on the crystal's structure and ground state.", "The crystal's relaxation moved far from the starting structure."]}, "run_times": {"this_property": ["r²SCAN single point with electric field gradients (12 atoms, 80 k-points): 36 s on 4 vCPUs (Intel Xeon).", "r²SCAN single point (12 atoms, 80 k-points): 17 s on 16 vCPUs (Intel Xeon).", "Together these used 6.9 vCPU-minutes."]}}